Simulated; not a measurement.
{"formula": "K2C2O4·H2O", "space_group": "C2/c", "property": "Seebeck coefficient against doping and temperature", "of": {"carriers": "electrons"}, "method": {"name": "Boltzmann equation at a constant relaxation time, on HSE06's bands with spin–orbit coupling, as our own script fitted them to its levels and r²SCAN's", "program": "The DFT code and BoltzTraP2 26.3.1", "known_error": "In our only tests with gaps over 1 eV in r²SCAN, on three oxides and TiCoSb, whose gaps reach 2.2 eV, it fell short of all 14 measured coefficients, typically by a third. Our checks add no k-points between the lines that a note describes, so a value can occasionally be off by several times what they show, above all where many bands cross near an edge, as in a supercell."}, "notes": ["Each mass is that of one parabolic band with as many electrons and the same conductivity or Seebeck coefficient.", "The values without an axis are for grains of all orientations side by side. In so low a symmetry the axes are the conductivity's principal ones, which are found anew at each doping and temperature.", "While one sign of carrier conducts, the coefficient depends on how the relaxation time changes with energy, and not on its length. The second set of values has scattering in proportion to the density of states, which in doped crystals missed measurements by more, nearly always falling short, and sometimes had the wrong sign.", "The highest power factor is sought among the dopings of 10¹⁷ to 10²¹ per cm³ that give the coefficient the carriers' own sign, and leave the Fermi level within 0.5 eV of the gap.", "Doping only moves the Fermi level in the static crystal's bands, which is crude at 10²¹ per cm³. Phonon drag and polarons are left out, and whether the crystal can be so doped or so heated isn't calculated.", "The remaining notes are on the crystal's structure and ground state.", "The gap in r²SCAN is typically 20 to 30% too narrow, by our tests."], "caution": "Some of these results are doubtful; see the notes after them.", "values": {"net_doping_per_cm3": [1e+18, 1e+19, 1e+20, 1e+21], "seebeck_coefficient_microvolt_per_K": {"300 K": [-743, -544, -346, -145], "600 K": [-777, -578, -380, -176], "900 K": [-792, -594, -395, -192]}, "seebeck_coefficient_with_scattering_by_density_of_states_microvolt_per_K": {"300 K": [-740, -541, -344, -156], "600 K": [-785, -587, -388, -186], "900 K": [-797, -598, -400, -196]}, "seebeck_coefficient_by_axis_microvolt_per_K": {"best conducting": {"300 K": [-741, -543, -344, -145], "600 K": [-776, -577, -378, -174], "900 K": [-790, -591, -392, -188]}, "second": {"300 K": [-741, -542, -344, -142], "600 K": [-776, -578, -379, -176], "900 K": [-794, -595, -397, -194]}, "third": {"300 K": [-751, -552, -354, -151], "600 K": [-781, -583, -384, -180], "900 K": [-794, -596, -397, -193]}}, "conductivity_over_relaxation_time_1e18_per_ohm_m_s": {"300 K": [0.0054, 0.054, 0.53, 4.9], "600 K": [0.0042, 0.042, 0.41, 3.8], "900 K": [0.0033, 0.033, 0.32, 3.0]}, "conductivity_over_relaxation_time_by_axis_1e18_per_ohm_m_s": {"best conducting": {"300 K": [0.0067, 0.067, 0.67, 6.1], "600 K": [0.0052, 0.052, 0.51, 4.7], "900 K": [0.004, 0.04, 0.4, 3.7]}, "second": {"300 K": [0.0064, 0.064, 0.64, 5.8], "600 K": [0.0049, 0.049, 0.48, 4.5], "900 K": [0.0039, 0.038, 0.38, 3.5]}, "third": {"300 K": [0.003, 0.03, 0.3, 2.8], "600 K": [0.0024, 0.024, 0.24, 2.3], "900 K": [0.0019, 0.019, 0.19, 1.8]}}, "fermi_level_above_the_conduction_band_bottom_eV": {"300 K": [-0.17, -0.11, -0.05, 0.02], "600 K": [-0.38, -0.26, -0.14, -0.01], "900 K": [-0.61, -0.43, -0.25, -0.06]}, "conductivity_mass_in_electron_masses": {"300 K": [5.2, 5.2, 5.3, 5.7], "600 K": [6.8, 6.8, 6.8, 7.4], "900 K": [8.6, 8.6, 8.7, 9.4]}, "seebeck_mass_in_electron_masses": {"300 K": [6.9, 6.9, 6.8, 5.8], "600 K": [4.5, 4.5, 4.4, 3.9], "900 K": [3.4, 3.4, 3.3, 3.0]}, "highest_power_factor_over_relaxation_time_1e10_W_per_m_K2_s": {"300 K": 11, "600 K": 12, "900 K": 11}, "doping_at_that_power_factor_per_cm3": {"300 K": 6e+20, "600 K": 8e+20, "900 K": 9e+20}, "seebeck_coefficient_at_that_power_factor_microvolt_per_K": {"300 K": -186, "600 K": -194, "900 K": -199}, "gap_of_these_bands_eV": 5.33}, "structure": {"cell": {"a": 8.907, "b": 6.318, "c": 10.511, "beta": 109.75}, "sites": [["K", "8f", 0.1365, 0.1603, 0.1346], ["H", "8f", 0.0354, 0.4168, 0.691], ["C", "8f", 0.2302, 0.3244, 0.5523], ["O", "4e", 0, 0.4891, 0.25], ["O", "8f", 0.1167, 0.2665, 0.5904], ["O", "8f", 0.1857, 0.0139, 0.4084]], "relaxed_in": "r²SCAN", "starting_structure": "a calculated one from the Materials Project"}, "ground_state": {"method": "r²SCAN", "program": "dft", "energy_above_hull_meV_per_atom": 46, "magnetic_order": "none"}, "notes_on_the_results": {"notes": ["The electrons are so heavy that they may hop rather than move in bands, which the calculation assumes.", "The bands are r²SCAN's, corrected by a fit to HSE06's own levels at 37 k-points. Near the edges the fit misses a point that is left out of it by about 6 meV, on average.", "The bands have a gap of 5.33 eV.", "Within 0.3 eV of their bottom, the conduction bands have minima at the zone-boundary point k = (0.5, 0.5, −0.5) (2 valleys) and at a point near k = (0, 0.47, 0.5) (2 valleys, 0.17 eV higher). Here k is in the reciprocal axes of the conventional cell. Valleys with a barrier of under 15 meV between them count as one. Where two bands cross, the interpolation can make the crossing look like a valley.", "The sums count the calculated bands' states within 1.2 eV of the band edges, with BoltzTraP2's limit on the Fermi function's argument (fd._FD_XMAX) set to 60. For the second set, our script finds the mean squared velocity at each energy in bins of 0.005 meV, on up to eight randomly shifted k-meshes.", "BoltzTraP2 interpolated the bands from 366 k-points that symmetry leaves distinct, and misses further points near the edges by about 1 meV. The crystal's lattice planes lie up to 9.9 Å apart, so each k-point near a band edge was put on a line of 12 across the zone, at right angles to those planes. As a check, the sums were repeated with lines of half as many, and with a Fourier series that is smoother from one line to the next, each time with other random shifts. That changes the given tables of Seebeck coefficients and conductivities by 2% or less, with a coefficient's size taken as at least 86 μV/K and at most 500."]}, "run_times": {"this_property": ["r²SCAN+SOC single point with band energies, 4 runs (22 atoms, 36 k-points): from 9 s (bands at 7 k-points) to 20 s (bands at 56 k-points) on 16 vCPUs, summing to 58 s.", "Gaussian-process model of a hybrid's correction to the bands, 3 runs: 1 s each on 4 vCPUs (Intel Xeon), summing to 3 s.", "HSE06+SOC single point with band energies, 2 runs (22 atoms, 16 k-points, light settings): 61 s (bands at 12 k-points) and 1.7 min (bands at 18 k-points) on 16 vCPUs (AMD EPYC).", "r²SCAN+SOC single point with band energies, 2 runs (22 atoms, 36 k-points): 51 s (bands at 128 k-points) and 99 s (bands at 129 k-points) on 16 vCPUs (Intel Xeon).", "BoltzTraP2, band interpolation and Boltzmann transport, 3 runs (22 atoms, 8 bands): from 11 s (186 irreducible k-points) to 15 s (366 irreducible k-points) on 4 vCPUs (AMD EPYC), summing to 38 s.", "BoltzTraP2, band interpolation and search for valleys (22 atoms, 8 bands, 115 irreducible k-points): 3 s on 4 vCPUs (AMD EPYC).", "Together these used 1.7 vCPU-hours."]}}